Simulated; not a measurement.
{"formula": "AgS", "space_group": "P6_3/mmc", "property": "band gap", "method": {"name": "HSE06, without phonons or spin–orbit coupling", "program": "dft", "known_error": "In our tests HSE06 closed several narrow gaps, of up to 0.3 eV, and an optical one of 0.75 eV. A zero can also be false where the real crystal has a lower symmetry."}, "notes": ["The calculation keeps the crystal's symmetry, so it could miss a gap that needs orbitals or charges to order, or atoms to pair."], "values": {"band_gap_eV": 0.0}, "structure": {"cell": {"a": 4.169, "c": 17.628}, "sites": [["Ag", "2c", "1/3", "2/3", 0.25], ["Ag", "4f", "1/3", "2/3", 0.6041], ["S", "2d", "1/3", "2/3", 0.75], ["S", "4e", 0, 0, 0.0585]], "relaxed_in": "r²SCAN", "starting_structure": "a guess, made by putting other elements into another crystal's structure, and relaxing or resizing it with learned potentials"}, "ground_state": {"method": "r²SCAN", "program": "dft", "energy_above_hull_meV_per_atom": 40, "band_gap_eV": 0.0, "magnetic_order": "none"}, "run_times": {"this_property": ["HSE06 single point with band energies (12 atoms, 98 k-points, bands at 10 k-points): 2.0 min on 16 vCPUs (Intel Xeon).", "HSE06 single point (12 atoms, 98 k-points): 40 s on 16 vCPUs (Intel Xeon).", "Together these used 42 vCPU-minutes."]}}